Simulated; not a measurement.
{"formula": "Li2SiO3", "space_group": "Cmc2_1", "property": "Pockels effect", "method": {"name": "r²SCAN perturbation theory for χ⁽²⁾, the Raman tensors, the Born charges and the vibrations at Γ, in a clamped cell at 0 K and at low optical frequency", "program": "The DFT code, with our own scripts for combining those by Veithen, Gonze and Ghosez's formula", "known_error": "In our tests on ten bulk crystals with gaps over 1.5 eV in r²SCAN, a main entry was typically 16% from the measured one and 0.6 to 1.3 times it, but three or four times off against films of AlN and GaN, and other entries were rougher."}, "notes": ["r is in Voigt's notation, with x, y and z along a, b and c. Symmetry gives the entries that aren't listed, and all change sign in the inverted crystal.", "Each largest value is over all polarisations of the light and directions of the field. The field's sense, which isn't given, is the one that makes r positive, and its parts' signs follow that.", "A field E changes the refractive index n by −n³rE/2.", "The remaining notes are on the crystal's structure and ground state.", "The gap in r²SCAN is typically 20 to 30% too narrow, by our tests."], "values": {"largest_r_pm_per_V": 2.15, "largest_n3r_pm_per_V": 9.05, "largest_n3r_over_the_permittivity_along_the_field_pm_per_V": 1.25, "of_the_largest_r": {"light_polarised": "along c", "field": "along c", "electrons_part_pm_per_V": 0.39, "ions_part_pm_per_V": 1.75, "clamped_permittivity_along_the_field": 7.27, "vibrations_that_give_most": [{"frequency_cm-1": 312, "part_pm_per_V": 1.3, "kinetic_energy": "82% on Li and 10% on O"}, {"frequency_cm-1": 605, "part_pm_per_V": 0.48, "kinetic_energy": "60% on O and 38% on Si"}, {"frequency_cm-1": 409, "part_pm_per_V": -0.34, "kinetic_energy": "57% on O, 23% on Si and 20% on Li"}]}, "r_pm_per_V": {"r33": 2.15, "r42": -0.51, "r23": -0.24, "r51": -0.23, "r13": -0.03}, "electrons_parts_pm_per_V": {"r33": 0.39, "r42": -0.08, "r23": -0.08, "r51": 0.05, "r13": 0.05}, "ions_parts_pm_per_V": {"r33": 1.75, "r42": -0.43, "r23": -0.15, "r51": -0.27, "r13": -0.08}, "refractive_indices_for_light_polarised": {"along a": 1.592, "along b": 1.594, "along c": 1.615}}, "measured": ["Measured: refractive index 1.591 (single crystal, at 589 nm, in the basal plane).", "Measured: refractive index 1.599 (at 589 nm, along c).", "Measured: refractive index 1.587 (at 589 nm, in the basal plane)."], "structure": {"cell": {"a": 9.353, "b": 5.364, "c": 4.665}, "sites": [["Li", "8b", 0.1741, 0.1562, 0], ["Si", "4a", 0, 0.3281, 0.4959], ["O", "4a", 0, 0.3845, 0.8503], ["O", "8b", 0.1452, 0.1901, 0.4128]], "relaxed_in": "r²SCAN", "starting_structure": "a measured one from the Crystallography Open Database"}, "ground_state": {"method": "r²SCAN", "program": "dft", "energy_above_hull_meV_per_atom": 0, "magnetic_order": "none"}, "notes_on_the_results": {"notes": ["The electrons' response keeps r²SCAN's own gap, which is about 6.1 eV on its k-mesh, though a mesh can miss the band edges. The cell is clamped, as above its acoustic resonances, so the part that a piezoelectric strain adds is left out.", "The product n³r is largest for about the same light and field as r.", "The ratio of n³r to the clamped permittivity along the field is largest for about the same light and field as r."]}, "run_times": {"this_property": ["r²SCAN DFPT Raman tensors and χ⁽²⁾ with their ground state (12 atoms, 36 k-points, 80-point k-mesh for the density and further k-points of its own for the field's response): 35 s on 16 vCPUs (Intel Xeon).", "r²SCAN DFPT Γ-point phonons, permittivity and Born charges with their ground state (12 atoms, 96 k-points, further k-points of its own for the field's response): 29 s on 4 vCPUs (AMD EPYC 9R45).", "Together these used 11 vCPU-minutes."]}}